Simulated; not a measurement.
{"formula": "Zn2(O2)F4", "space_group": "C2/m", "property": "magnetic ground state among collinear orders", "method": {"name": "r²SCAN+rVV10", "program": "dft", "known_error": "On insulators without a U in our tests, it told rightly whether a magnet has a net moment or is an antiferromagnet in 124 of 135, missed measured ordered moments by 0.4 μB on average, and gave an order to 9 of 22 that really have none. Its competing phases and elements may have used any of our builds. Put on one zero, their energies agreed within 0.13 meV per atom in nine of ten, but about one magnetic run in fifty ended in another state."}, "notes": ["The moments are spins alone, and a site's is that within a sphere whose radius is about 0.4 of its atom's shortest bond.", "Where the moments lie on non-metals, the gap in r²SCAN+rVV10 can be far narrower than a hybrid functional's."], "caution": "Some of these results are doubtful; see the notes after them.", "structure": {"cell": {"a": 5.392, "b": 3.104, "c": 12.287, "beta": 98.81}, "sites": [["Zn", "4i", 0.0614, 0, 0.1739], ["O", "4i", 0.4995, 0, 0.5489], ["F", "4i", 0.2442, 0, 0.7465], ["F", "4i", 0.3669, 0, 0.0943]], "relaxed_in": "r²SCAN+rVV10", "starting_structure": "a calculated one from the Alexandria database"}, "values": {"magnetic_order": "antiferromagnetic", "kind_of_order_is_decided_in_this_method": true, "net_moment_μB_per_formula_unit": 0.0, "site_moments_μB": {"O": [0.57, -0.57]}, "list_of_orders": [{"order": "spins opposed in half of the O–O pairs at 2.95 Å, 2/3 at 3.12 Å, none at 5.07 Å and none at 11.01 Å", "energy_meV_per_magnetic_atom": -11.0}, {"order": "spins opposed in half of the O–O pairs at 2.95 Å, 2/3 at 3.12 Å, all at 5.07 Å and none at 11.01 Å", "energy_meV_per_magnetic_atom": -11.0}, {"order": "the ground state's order (spins opposed in half of the O–O pairs at 2.95 Å, 2/3 at 3.12 Å, all at 5.07 Å and all at 11.01 Å)", "energy_meV_per_magnetic_atom": -11.0}, {"order": "spins opposed in none of the O–O pairs at 2.95 Å, none at 3.12 Å, none at 5.07 Å and all at 11.01 Å", "energy_meV_per_magnetic_atom": 0.0}, {"order": "parallel spins", "energy_meV_per_magnetic_atom": 0}]}, "ground_state": {"method": "r²SCAN+rVV10", "program": "dft", "energy_above_hull_meV_per_atom": 76}, "notes_on_the_results": {"notes": ["By their coarse meshes of k-points, the list's energies can be several meV off.", "Spins are parallel out to 1.20 Å, and opposed in 2/3 of the O–O pairs at 3.11 Å and in half at 3.18 Å. The spins form alternating (1 1 −1) layers, 2.7 Å apart.", "This is the lowest state found from 13 collinear starts. The list's distances and energies, per O, are from rougher runs with fewer k-points, on the structure relaxed from parallel spins. With the two compared states relaxed and with the full k-points, this state lies 16.8 meV per O below parallel spins. The list leaves out further states, from +1.3 up.", "In its magnetic order, a distortion strains the crystal by up to 0.7% and shifts atoms by up to 0.05 Å, which is averaged out in the structure that is given."]}}